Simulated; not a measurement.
{"formula": "Ag3Ga2", "space_group": "Pnma", "property": "electric field gradients and quadrupole couplings", "method": {"name": "r²SCAN", "program": "dft", "known_error": "In our tests on 74 crystals, 83 quadrupole couplings of various elements lay typically 10% from the measured ones, and within 25% four times in five, though small ones can be far off."}, "notes": ["The gradients are for atoms at rest. Vzz is the tensor's principal value of largest size. A coupling is the size of eQVzz/h, for the isotope's tabulated quadrupole moment Q (Stone, IAEA, INDC(NDS)-0833, 2021). A site's number counts its element's sites in the structure's order."], "caution": "Some of these results are doubtful; see the notes after them.", "structure": {"cell": {"a": 10.903, "b": 2.856, "c": 11.307}, "sites": [["Ag", "4c", 0.0317, 0.25, 0.1085], ["Ag", "4c", 0.1791, 0.25, 0.7711], ["Ag", "4c", 0.4034, 0.25, 0.0619], ["Ga", "4c", 0.2892, 0.25, 0.4807], ["Ga", "4c", 0.4227, 0.25, 0.8108]], "relaxed_in": "r²SCAN", "starting_structure": "a calculated one from the Alexandria database"}, "values": {"sites": {"Ag1": {"Vzz_1e21_V_per_m2": 3.07, "asymmetry": 0.96}, "Ag2": {"Vzz_1e21_V_per_m2": 4.17, "asymmetry": 0.4}, "Ag3": {"Vzz_1e21_V_per_m2": -2.97, "asymmetry": 0.73}, "Ga1": {"Vzz_1e21_V_per_m2": -3.94, "asymmetry": 0.65, "Vzz_axis": "towards a neighbouring Ag", "isotope": "69Ga", "quadrupole_coupling_size_MHz": 16.3, "highest_NQR_line_MHz": 8.71}, "Ga2": {"Vzz_1e21_V_per_m2": -4.06, "asymmetry": 0.15, "Vzz_axis": "at 47° to its shortest bond (to Ag)", "isotope": "69Ga", "quadrupole_coupling_size_MHz": 16.8, "highest_NQR_line_MHz": 8.41}}}, "ground_state": {"method": "r²SCAN", "program": "dft", "energy_above_hull_meV_per_atom": 75, "magnetic_order": "none"}, "notes_on_the_results": {"notes": ["At Ga1, a coarser mesh of k-points changes the gradient by 9%.", "At Ga2, a coarser mesh of k-points changes the gradient by 7%.", "By Löwdin's projections, Ga1's p orbital along the axis of Vzz holds 0.91 electrons, and the two across it 0.73 each on average; Ga2's p orbital along the axis of Vzz holds 0.91 electrons, and the two across it 0.73 each on average. These counts move charge from anions to cations, so they compare only between sites with like neighbours, and to about 0.03 electron. In our tests an imbalance of under 0.2 electron followed the gradient poorly.", "At Ag1, Ag2 and Ag3, a coarser mesh of k-points may change the gradient by up to a quarter, or by 0.04 × 10²¹ V/m² where it is small.", "Where the asymmetry is near 1, Vzz's sign and axis say little.", "The remaining notes are on the crystal's structure and ground state.", "The crystal's relaxation moved far from the starting structure.", "Started from a learned potential's guess instead, DFT relaxes the crystal into another form, with space group Pnma and 17.34 Å³ per atom, which is 30 meV per atom lower, and which the energy above the hull doesn't count."]}, "run_times": {"this_property": ["r²SCAN single point with electric field gradients, 2 runs (20 atoms): 25 s (288 k-points) and 57 s (550 k-points) on 16 vCPUs (Intel Xeon).", "r²SCAN single point (20 atoms, 288 k-points): 66 s on 16 vCPUs (Intel Xeon).", "Together these used 39 vCPU-minutes."]}}